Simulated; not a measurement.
{"formula": "SbB2O4F", "space_group": "P3_2", "property": "spin–orbit splittings at the band edges", "method": {"name": "r²SCAN with spin–orbit coupling", "program": "dft", "known_error": "In our tests on 11 semiconductors with no atom heavier than tellurium, r²SCAN's split-off energies were typically 5% under the measured ones (in Carrier and Wei, arXiv:cond-mat/0403409), while its gaps are usually too narrow, and its spin splittings have had only one test against measurement (Sakano et al., arXiv:1205.3005)."}, "notes": ["The bands, and so the gap, were made self-consistent with spin–orbit coupling, with no atom moved.", "Coordinates of k are in the reciprocal axes of the conventional cell.", "The remaining notes are on the crystal's structure and ground state.", "The gap in r²SCAN is typically 20 to 30% too narrow, by our tests.", "With spin–orbit coupling a gap in r²SCAN is usually too narrow, so it needn't be nearer the real one than the gap without."], "structure": {"cell": {"a": 6.771, "c": 6.382}, "sites": [["Sb", "3a", 0.0338, 0.2754, 0], ["B", "3a", 0.0331, 0.3039, 0.4401], ["B", "3a", 0.5434, 0.3077, 0.993], ["O", "3a", 0.0711, 0.9003, 0.6349], ["O", "3a", 0.3132, 0.1435, 0.9247], ["O", "3a", 0.4546, 0.0521, 0.6129], ["O", "3a", 0.5547, 0.2884, 0.2202], ["F", "3a", 0.2252, 0.4737, 0.5441]], "relaxed_in": "r²SCAN", "starting_structure": "a guess, made by putting other elements into another crystal's structure, and relaxing or resizing it with learned potentials"}, "values": {"r²SCAN_gap_without_the_coupling_eV": 4.82, "r²SCAN_gap_with_the_coupling_eV": 4.68, "valence_top_at": "L", "conduction_bottom_at": "near k = (0.42, −0.33, 0.33)", "valence_spin_splitting_meV": 0, "valence_spin_splitting_coefficient_α_eV_Å": 0.06, "conduction_spin_splitting_meV": 96}, "ground_state": {"method": "r²SCAN", "program": "dft", "energy_above_hull_meV_per_atom": 8, "magnetic_order": "none"}, "notes_on_the_results": {"notes": ["Without the coupling, neither edge is a threefold level that lies clear of the other bands, so no split-off energy is given.", "Spins at the valence edge: the band's two branches lie within 1 meV of each other. Near L they part by 2αk, with a linear coefficient α of 0.06 eV Å roughly along [3 2 −1], under 0.05 roughly along [1 0 2], and next to nothing at right angles to both. The spins mix Rashba's pattern with a radial one. Their component along any one axis makes up at most 85% of their squared length, with each direction of k weighted by its splitting squared. The points that are equivalent to it, or nearly, have other axes, and over them all the share is 34%. Rashba's pattern makes up 72% of the spins' squared length, with the same weights.", "Spins at the conduction edge: the band's two branches lie 96 meV apart. The edge is a valley away from the k-points at which time reversal makes them meet, so it has no linear coefficient. Of such points the band comes nearest to the edge at L, 79 meV higher, near which its branches part by 2αk, with α of 0.53 eV Å roughly along [1 0 −3], 0.16 roughly along [3 −1 1], and next to nothing at right angles to both."]}, "run_times": {"this_property": ["r²SCAN+SOC single point with band energies (24 atoms, 4×4×4 k-mesh, with a search for the band edges over many further k-points): 47 s on 16 vCPUs (AMD EPYC)."]}}